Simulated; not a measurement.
{"formula": "Zr3IrAl3", "space_group": "Cmcm", "property": "electric field gradients and quadrupole couplings", "method": {"name": "r²SCAN", "program": "dft", "known_error": "These runs use's own PAW data, which differ from the ground state's."}, "notes": ["The gradients are for atoms at rest. Vzz is the tensor's principal value of largest size. A coupling is the size of eQVzz/h, for the isotope's tabulated quadrupole moment Q (Stone, IAEA, INDC(NDS)-0833, 2021). A site's number counts its element's sites in the structure's order.", "Spin–orbit coupling is left out, which can move the gradients at and beside Ir. In our tests it moved some heavy elements' by next to nothing, and Bi's in Bi₂Se₃ by over half."], "caution": "Some of these results are doubtful; see the notes after them.", "structure": {"cell": {"a": 3.46, "b": 10.677, "c": 14.095}, "sites": [["Zr", "4c", 0, 0.0036, 0.25], ["Zr", "8f", 0, 0.3113, 0.5919], ["Ir", "4a", 0, 0, 0], ["Al", "4c", 0, 0.2693, 0.25], ["Al", "8f", 0, 0.4093, 0.1028]], "relaxed_in": "r²SCAN", "starting_structure": "a calculated one from the Alexandria database"}, "values": {"sites": {"Zr1": {"Vzz_1e21_V_per_m2": -6.48, "asymmetry": 0.68, "isotope": "91Zr", "quadrupole_coupling_size_MHz": 27.6, "highest_NQR_line_MHz": 7.68}, "Zr2": {"Vzz_1e21_V_per_m2": -6.35, "asymmetry": 0.73, "isotope": "91Zr", "quadrupole_coupling_size_MHz": 27.0, "highest_NQR_line_MHz": 7.47}, "Ir": {"Vzz_1e21_V_per_m2": 20.9, "asymmetry": 0.87, "Vzz_axis": "along a", "isotope": "191Ir", "quadrupole_coupling_size_MHz": 413, "highest_NQR_line_MHz": 231}, "Al1": {"Vzz_1e21_V_per_m2": 2.77, "asymmetry": 0.29, "isotope": "27Al", "quadrupole_coupling_size_MHz": 9.81, "highest_NQR_line_MHz": 2.89}, "Al2": {"Vzz_1e21_V_per_m2": 1.2, "asymmetry": 0.41, "isotope": "27Al", "quadrupole_coupling_size_MHz": 4.24, "highest_NQR_line_MHz": 1.23}}}, "ground_state": {"method": "r²SCAN", "program": "dft", "energy_above_hull_meV_per_atom": 116, "magnetic_order": "none"}, "notes_on_the_results": {"notes": ["By Löwdin's projections in the DFT code, Ir's d orbitals hold 8.09 electrons, and dxy + dx²−y² − (dxz + dyz)/2 − dz² is −0.01, with z along the axis of Vzz. These counts move charge from anions to cations, so they compare only between sites with like neighbours, and to about 0.03 electron. A positive imbalance makes Vzz more positive, but uneven p orbitals, which aren't counted, often outweigh it.", "The gradient at Ir is less sure than the known error says.", "At Zr1, Zr2, Al1 and Al2, a coarser mesh of k-points may change the gradient by up to a quarter, or by 0.04 × 10²¹ V/m² where it is small.", "Where the asymmetry is near 1, Vzz's sign and axis say little."]}, "run_times": {"this_property": ["r²SCAN single point with electric field gradients (14 atoms, 864 k-points): 2.5 min on 4 vCPUs (Intel Xeon).", "r²SCAN single point with electric field gradients on a coarser k-mesh as a check (14 atoms, 384 k-points): 58 s on 4 vCPUs (Intel Xeon).", "r²SCAN single point (14 atoms, 384 k-points): 8 s on 16 vCPUs (AMD EPYC).", "Together these used 16 vCPU-minutes."]}}